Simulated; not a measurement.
{"formula": "FrRbO2", "space_group": "C2/c", "property": "refractive index and optical absorption", "method": {"name": "r²SCAN+rVV10 by independent particles, moved to HSE06's gap, without excitons, local fields, phonons or spin–orbit coupling", "program": "dft", "known_error": "In our tests on 54 crystals with direct gaps over 1.2 eV, it missed the refractive index measured below the gap by 3% on average, while Abbe numbers were about a quarter too high, and absorption near the edge was often only half the measured."}, "notes": ["Local fields, which are strong in a molecule or a molecular ion, would lower the index most along its bonds, and can halve the birefringence.", "The onsets share the error of HSE06's gap. In our tests on 150 semiconductors to which it gave 1 to 4 eV, HSE06 missed the measured gap by 0.3 eV on average, and was up to about 1 eV too narrow in ionic ones.", "The remaining notes are on the crystal's structure and ground state.", "Nearly all the compounds of Fr from which the hull is built are copies of like elements' compounds, so a missing competing phase is likelier than usual.", "The gap in r²SCAN+rVV10 is typically 20 to 30% too narrow, by our tests."], "structure": {"cell": {"a": 7.421, "b": 7.564, "c": 7.086, "beta": 97.88}, "sites": [["Fr", "4e", 0, 0.1034, 0.25], ["Rb", "4e", 0, 0.5875, 0.25], ["O", "8f", 0.2376, 0.1698, 0.9374]], "relaxed_in": "r²SCAN+rVV10", "starting_structure": "a guess, made by putting other elements into another crystal's structure, with its cell estimated from like compounds, by learned potentials and a fit to DFT's volumes"}, "values": {"refractive_index_at_long_wavelengths": 1.74, "electronic_permittivity": 3.01, "refractive_index_at_589_nm": 1.78, "refractive_index_at_589_nm_by_polarisation": {"at 23° from a": 1.72, "at 31° from c": 1.77, "along b": 1.84}, "birefringence_at_long_wavelengths": 0.104, "birefringence_at_589_nm": 0.118, "abbe_number": 23, "onset_of_direct_absorption_at_1_per_μm_eV": 3.34, "onset_above_band_gap_eV": 0.32, "onset_of_direct_absorption_at_10_per_μm_eV": 4.16, "direct_absorption_at_589_nm_per_μm": 0, "efficiency_of_an_ideal_solar_cell_0.5_μm_thick_by_direct_absorption_percent": 2.2}, "ground_state": {"method": "r²SCAN+rVV10", "program": "dft", "energy_above_hull_meV_per_atom": 23, "magnetic_order": "none"}, "notes_on_the_results": {"notes": ["Every transition is moved up by 1.09 eV, which makes the least direct gap 3.02 eV, as in HSE06. That is also its band gap.", "The transition across r²SCAN+rVV10's least direct gap, at Γ, is forbidden or nearly so: its Kane energy 2|p|²/m is under 0.01 eV. No transition at that point up to 3.0 eV higher has a mean Kane energy of 1 eV.", "Direct absorption that is under 1 per μm, but can still matter in a thick piece, begins at the least direct gap of 3.02 eV.", "Some polarisation reaches 1 per μm at 3.26 eV, and at 3.60 eV all of them do, a spread of 0.33 eV. The first polarisation lies nearly perpendicular to the bc plane and the last at 6° from c, 89° apart.", "Up to 10 eV, the mean ε₂, smoothed by 0.1 eV, has 5 peaks, of which the lowest in energy and the most prominent are 1.1 at 4.3 eV, 1.1 at 4.8 eV, 1.1 at 7.2 eV and 2.6 at 8.7 eV.", "Sunlight (AM1.5G) offers 1.7 mA/cm² above the band gap of 3.02 eV, of which a film 500 nm thick on a mirror, with no reflection at its front, absorbs 0.9. With only the radiative loss of a perfect absorber with that gap, a film's efficiency would be 2.2%."]}, "run_times": {"this_property": ["HSE06 single point with band energies (8 atoms, 48 k-points, bands at 2 k-points): 16 s on 16 vCPUs (Intel Xeon).", "r²SCAN+rVV10 single point with independent-particle optics, 2 runs (8 atoms, 96 k-points): 52 s (1 k-point for the optics, 15 empty bands) and 5.7 min (37 empty bands, k·p interpolation between the k-points) on 4 vCPUs (Intel Xeon).", "Together these used 31 vCPU-minutes."]}}